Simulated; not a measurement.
{"formula": "Tl3PbMn2Cl9", "space_group": "P-3m1", "property": "magnetic ground state among collinear orders", "method": {"name": "r²SCAN+U+rVV10 (U = 1.7 eV on Mn)", "program": "dft", "known_error": "On oxides and halides with a U in our tests, it told rightly whether a magnet has a net moment or is an antiferromagnet in 158 of 184, missed measured ordered moments by 0.3 μB on average, and gave an order to 10 of 11 that really have none. Its competing phases and elements may have used any of our builds. Put on one zero, their energies agreed within 0.13 meV per atom in nine of ten, but about one magnetic run in fifty ended in another state."}, "notes": ["The moments are spins alone, and a site's is that within a sphere whose radius is about 0.4 of its atom's shortest bond.", "The values with spin–orbit coupling rest on a further run, with no atom moved and the spins started along c. All the others leave it out.", "In our tests on five chlorides and bromides, the gap in r²SCAN with a U was up to 1.5 eV too narrow.", "With spin–orbit coupling a gap in r²SCAN+U+rVV10 is usually too narrow, so it needn't be nearer the real one than the gap without."], "caution": "Some of these results are doubtful; see the notes after them.", "values": {"magnetic_order": "antiferromagnetic", "kind_of_order_is_decided_in_this_method": true, "net_moment_μB_per_formula_unit": 0.0, "site_moments_μB": {"Mn": [4.41, -4.41]}, "with_spin_orbit": {"sizes_of_spin_moments_μB": {"Mn": 4.41}}, "without_it_on_the_same_k_points": {"sizes_of_spin_moments_μB": {"Mn": 4.41}}, "list_of_orders": [{"order": "the ground state's order (spins opposed in all of the Mn–Mn pairs at 5.13 Å and all at 7.66 Å)", "energy_meV_per_magnetic_atom": -17.8}, {"order": "spins opposed in all of the Mn–Mn pairs at 5.13 Å and none at 7.66 Å", "energy_meV_per_magnetic_atom": -15.4}, {"order": "spins opposed in 2/3 of the Mn–Mn pairs at 5.13 Å and 1/3 at 7.66 Å", "energy_meV_per_magnetic_atom": -12.9}, {"order": "spins opposed in 2/3 of the Mn–Mn pairs at 5.13 Å and 2/3 at 7.66 Å", "energy_meV_per_magnetic_atom": -11.1}, {"order": "parallel spins", "energy_meV_per_magnetic_atom": 0}]}, "structure": {"cell": {"a": 7.183, "c": 9.444}, "sites": [["Tl", "1a", 0, 0, 0], ["Tl", "2d", "1/3", "2/3", 0.27], ["Pb", "1b", 0, 0, 0.5], ["Mn", "2d", "1/3", "2/3", 0.8411], ["Cl", "3e", 0.5, 0, 0], ["Cl", "6i", 0.1688, 0.8312, 0.6984]], "relaxed_in": "r²SCAN+U+rVV10 (U = 1.7 eV on Mn)", "starting_structure": "a calculated one from the Alexandria database"}, "ground_state": {"method": "r²SCAN+U+rVV10", "program": "dft", "energy_above_hull_meV_per_atom": 57}, "notes_on_the_results": {"notes": ["By their coarse meshes of k-points, the list's energies can be several meV off.", "Spins are opposed in all of the Mn–Mn pairs at 5.12 Å and in none at 7.18 Å. The spins form alternating (001) layers, 3.0 to 6.4 Å apart. The pairs that Cl bridges at over 140° are Mn–Cl–Mn at 5.12 Å (180°), all opposed.", "This is the lowest state found from eight collinear starts. The list's distances and energies, per Mn, are from rougher runs with fewer k-points, on the structure relaxed from parallel spins. With the two compared states relaxed and with the full k-points, this state lies 18.2 meV per Mn below parallel spins. In rougher runs, whose k-points may differ, another magnetic order lies only 2.5 meV per Mn above the one that is given, and has a gap in r²SCAN+U+rVV10 that is about 0.5 eV narrower. The list leaves out further states, from −7.9 up."]}}